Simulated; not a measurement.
{"material": "HfO2 with Ca on 3.12% of the cation sites and Nb on 6.25% of the cation sites, stress-free", "series": ["Fluorite oxides with 1 Ca on cation sites and 2 Nb on cation sites, in a cell of 32 formula units, stress-free: the host changes", "HfO2 with 1 X on cation sites and 2 Nb on cation sites, in a cell of 32 formula units, stress-free: the element X changes", "HfO2 with n Ca on cation sites and 2n Nb on cation sites, in a cell of 32 formula units, stress-free: the number n changes"], "method": "Plane-wave PAW DFT in our DFT code, with static nuclei, in a neutral periodic cell of 32 formula units, Hf29Nb2CaO64. Structures were searched with the learned potential PET-MAD, which also proposed the steps, and relaxed on r²SCAN+rVV10's forces at the k-point (¼, ¼, ¼). Values in r²SCAN, PBEsol and LDA are each relaxed again in that functional, on its own lattice, and HSE06's are single points on the r²SCAN+rVV10 structures. Energies, gaps and charges are taken on four k-points that include Γ, after a search for lower electronic states, which also tries spin in the main method, and in the others if the gap is narrow. A gap is between the last filled and the first empty level there, a defect's included. The smooth cutoff is centred at 570 eV, or 510 eV in HSE06. The cell's edges are free and its angles held. The polar phase's long axis is a, its polar and spacer layers alternate along b, and its polar axis is c. Space groups are those of the pure oxides. The starting state was tested for a plateau by relaxing its atoms further, towards 0.001 eV/Å, and then its cell if they moved, and any fall of over 0.5 meV per formula unit was kept. The reversed states and any minimum on a route weren't tested so. The cations are in one fixed quasi-random arrangement. Coordinations are Hoppe's effective ones, with their weighted bond lengths. The dopants' and vacancies' sites aren't searched again in the reversed state, so it can differ in energy. Uniform reversal is a climbing elastic band on which the rows of anions along c are held in step, as is the ions' net shift along a and b. The atoms are otherwise free. A barrier is its top over the starting state. That top wasn't tested for a second unstable direction, so a lower way may lie beside it. The polarisation is half the charge that a reversal moves along c, by Berry phases. Those phases, and the images' and the reversed state's energies, are at (¼, ¼, ¼). The steepest slope is the field along c at which the band's own path would run downhill throughout. Nothing is relaxed in a field, so it only estimates the intrinsic coercive field. Real films switch by nuclei and moving walls, at lower fields. The free path holds no atoms, and its barrier depends on the cell's size. It was searched with PET-MAD, on which its way between the saddles rests. The other methods have only the saddle that is highest in the main one.", "known_errors": ["The checks against measurements give mean differences, for r²SCAN+rVV10 unless another method is named. Our marks were set beforehand. A value's is in brackets, and changes between compositions or stresses have to be within 50% of their size, with 80% going the right way.", "The polarisation by the tetragonal route, against spontaneous ones inferred from Y-doped HfO2 films: 12% off on 3 values (mark 20%). This met our marks.", "That polarisation, against √3 times the remanent one of (111) HfO2 films with Ce, Y or Zr: 2.1 times as large on 5 values (mark 20%); the changes are 46% off; 2 of 2 go the right way. This missed our marks. A remanent value counts only the part of a film that is polar and switches.", "The steepest slope of a uniform reversal's energy against its polarisation, on the route where it's least, against the coercive fields along c of (111) HfO2 films with Ce, Y or Zr: 7.7 times as large on 5 values (mark 50%). This missed our marks. Films switch by nuclei and moving walls.", "Barriers have no measured values. Other dopants weren't checked, nor the effects of vacancies or strain.", "VASP's r²SCAN+rVV10 differs by 4% on 22 barriers (of 74 meV per formula unit on average).", "In undoped crystals, on 24 barriers (of 106 meV per formula unit on average), the differences from the RPA are 5% for r²SCAN+rVV10, 7% for r²SCAN, 5% for PBEsol, 9% for LDA and 12% for HSE06.", "The free path is searched twice, the second time harder, and the lower sound one is kept. ", "Our DFT code warns that the Berry phases' mesh is coarse, but 2×2×4 k-points changed 15 polarisations by 0.3% at most.", "Another quasi-random arrangement of the dopants changed 48 uniform barriers by 11% on average, and 37 meV per formula unit at most."], "starting_state": {"r²SCAN+rVV10": {"a_b_c_A": [5.234, 5.017, 5.046], "volume_per_cation_site_A3": 33.12, "by_element": {"Nb": {"coordination": 6.6, "bond_A": 2.048, "bader_charge_e": 2.88}, "Hf": {"coordination": 6.7, "bond_A": 2.13, "bader_charge_e": 2.73}, "Ca": {"coordination": 6.8, "bond_A": 2.291, "bader_charge_e": 1.58}, "O": {"coordination": 3.4, "bond_A": 2.125, "bader_charge_e": -1.35}}, "mean_anion_shifts_from_fluorite_A": {"tetragonal_along_a": 0.353, "polar_along_c": 0.288, "antipolar_along_c": 0.287}}, "gap_eV": {"r²SCAN+rVV10": 3.5, "HSE06": 4.6}}, "uniform_reversal": {"by the tetragonal structure": {"motion": "The threefold oxygens go back through their fluorite sites, and the same layers end polar.", "barrier_meV_per_formula_unit": {"r²SCAN+rVV10": 70.9, "r²SCAN": 68.4, "PBEsol": 66.5, "LDA": 66.8, "HSE06": 63.4}, "polarisation_uC_per_cm2": {"r²SCAN+rVV10": 54.3, "r²SCAN": 52.1, "PBEsol": 54.6, "LDA": 57.1}, "steepest_slope_as_a_field_there_and_back_MV_per_cm": {"r²SCAN+rVV10": [16.5, 16.5], "r²SCAN": [15.4, 15.2], "PBEsol": [16.3, 16.0], "LDA": [16.6, 16.6]}, "reversed_state's_energy_meV_per_formula_unit": {"r²SCAN+rVV10": -3.9, "r²SCAN": -4.1, "PBEsol": -3.8, "LDA": -3.7}, "r²SCAN+rVV10": {"band": "It began as a straight one by the undistorted tetragonal structure, since a band by way of the relaxed tetragonal minimum was higher.", "anions'_mean_travel_against_the_cations_A": 0.574, "effective_charge_of_an_anion_over_that_travel_e": -1.96, "images": {"charge_switched_uC_per_cm2": [0.0, 7.2, 14.1, 21.4, 28.9, 35.4, 53.9, 71.3, 79.0, 86.9, 94.2, 101.3, 108.6], "energy_meV_per_formula_unit": [0.0, 8.8, 29.9, 53.2, 67.7, 70.9, 64.7, 69.2, 65.2, 49.8, 26.0, 4.8, -3.9], "largest_force_left_eV_per_A": 0.04}}, "top": {"r²SCAN+rVV10": {"a_b_c_A": [5.211, 5.054, 5.052], "volume_per_cation_site_A3": 33.26, "by_element": {"Nb": {"coordination": 5.3, "bond_A": 1.987, "bader_charge_e": 2.87}, "Hf": {"coordination": 6.4, "bond_A": 2.124, "bader_charge_e": 2.74}, "Ca": {"coordination": 7.4, "bond_A": 2.326, "bader_charge_e": 1.59}, "O": {"coordination": 3.1, "bond_A": 2.117, "bader_charge_e": -1.35}}, "mean_anion_shifts_from_fluorite_A": {"tetragonal_along_a": 0.295, "polar_along_c": 0.093, "antipolar_along_c": 0.069}}, "gap_eV": {"r²SCAN+rVV10": 3.71, "HSE06": 4.84}}}, "with the layers changing roles": {"motion": "The spacer layers turn polar as the polar ones turn into spacers. Halfway is the Pbcn structure, or the tetragonal one where the antipolar shift vanishes.", "barrier_meV_per_formula_unit": {"r²SCAN+rVV10": 83.1, "r²SCAN": 55.6, "PBEsol": 80.5, "LDA": 126.8, "HSE06": 41.9}, "HSE06_along_the_band": {"about": "The r²SCAN+rVV10 top is image 4, where the start is 0. HSE06 was run on each inner image whose r²SCAN+rVV10 energy over the start is positive and exceeds 80% of HSE06's at that top, and its highest counts as its top. Its own path wasn't relaxed.", "energy_by_image_meV_per_formula_unit": {"2": 28.9, "3": 41.9, "4": 36.9, "5": 13.2, "6": -6.0, "7": 10.8, "8": 30.8, "9": 36.5, "10": 24.8}}, "another_way": "In r²SCAN+rVV10 this band keeps an antipolar shift halfway, as the Pbcn structure does. A second band to the same state, begun by the tetragonal structure, has a barrier of 70.9 meV per formula unit. So this route's other values aren't for the lowest way to that state.", "polarisation_uC_per_cm2": {"r²SCAN+rVV10": 54.5, "r²SCAN": 52.3, "PBEsol": 54.7, "LDA": 57.3}, "steepest_slope_as_a_field_there_and_back_MV_per_cm": {"r²SCAN+rVV10": [15.2, 14.4], "r²SCAN": [14.4, 17.3], "PBEsol": [14.9, 13.7], "LDA": [18.9, 18.6]}, "reversed_state's_energy_meV_per_formula_unit": {"r²SCAN+rVV10": -0.6, "r²SCAN": -0.8, "PBEsol": -0.6, "LDA": -0.3}, "antipolar_shift_near_halfway_A": {"r²SCAN+rVV10": 0.4, "r²SCAN": 0.4, "PBEsol": 0.4, "LDA": 0.39}, "r²SCAN+rVV10": {"anions'_mean_travel_against_the_cations_A": 0.575, "effective_charge_of_an_anion_over_that_travel_e": -1.96, "images": {"charge_switched_uC_per_cm2": [0.0, 10.1, 21.7, 32.5, 41.4, 50.0, 54.5, 59.5, 67.3, 76.6, 87.3, 98.6, 108.9], "energy_meV_per_formula_unit": [0.0, 14.4, 49.6, 75.7, 83.3, 74.5, 65.3, 73.2, 80.3, 72.5, 46.8, 14.1, -0.6], "largest_force_left_eV_per_A": 0.04}}, "top": {"r²SCAN+rVV10": {"a_b_c_A": [5.521, 4.989, 5.123], "volume_per_cation_site_A3": 35.28, "by_element": {"Nb": {"coordination": 5.6, "bond_A": 1.997, "bader_charge_e": 2.9}, "Hf": {"coordination": 5.8, "bond_A": 2.084, "bader_charge_e": 2.74}, "Ca": {"coordination": 6.2, "bond_A": 2.287, "bader_charge_e": 1.59}, "O": {"coordination": 2.9, "bond_A": 2.081, "bader_charge_e": -1.35}}, "mean_anion_shifts_from_fluorite_A": {"tetragonal_along_a": 0.487, "polar_along_c": 0.079, "antipolar_along_c": 0.317}}, "gap_eV": {"r²SCAN+rVV10": 3.95, "HSE06": 5.06}}}, "across the cation planes": {"motion": "The threefold oxygens go on through a plane of cations, by the Pbcm structure. That moves charge the opposite way to the other two routes.", "barrier_meV_per_formula_unit": {"r²SCAN+rVV10": 158.9, "r²SCAN": 171.7, "PBEsol": 159.1, "LDA": 156.9, "HSE06": 187.6}, "polarisation_uC_per_cm2": {"r²SCAN+rVV10": 67.6, "r²SCAN": 69.1, "PBEsol": 67.5, "LDA": 67.0}, "steepest_slope_as_a_field_there_and_back_MV_per_cm": {"r²SCAN+rVV10": [17.6, 18.0], "r²SCAN": [18.5, 19.0], "PBEsol": [18.8, 19.7], "LDA": [18.9, 19.5]}, "reversed_state's_energy_meV_per_formula_unit": {"r²SCAN+rVV10": -0.6, "r²SCAN": -0.8, "PBEsol": -0.6, "LDA": -0.4}, "r²SCAN+rVV10": {"anions'_mean_travel_against_the_cations_A": 0.687, "effective_charge_of_an_anion_over_that_travel_e": -2.03, "images": {"charge_switched_uC_per_cm2": [0.0, 8.2, 19.4, 33.6, 50.0, 68.1, 86.3, 102.5, 116.3, 127.1, 135.1], "energy_meV_per_formula_unit": [0.0, 10.6, 45.2, 95.8, 140.8, 158.9, 140.3, 93.9, 43.2, 9.7, -0.6], "largest_force_left_eV_per_A": 0.05}}, "top": {"r²SCAN+rVV10": {"a_b_c_A": [5.259, 4.965, 4.959], "volume_per_cation_site_A3": 32.37, "by_element": {"Nb": {"coordination": 5.7, "bond_A": 1.999, "bader_charge_e": 2.86}, "Hf": {"coordination": 6.2, "bond_A": 2.117, "bader_charge_e": 2.72}, "Ca": {"coordination": 6.4, "bond_A": 2.292, "bader_charge_e": 1.58}, "O": {"coordination": 3.1, "bond_A": 2.098, "bader_charge_e": -1.35}}, "mean_anion_shifts_from_fluorite_A": {"tetragonal_along_a": 0.368, "polar_along_c": 0.625, "antipolar_along_c": 0.625}}, "gap_eV": {"r²SCAN+rVV10": 3.68, "HSE06": 4.74}}}}, "easiest_uniform_route": {"r²SCAN+rVV10": "by the tetragonal structure or with the layers changing roles (within 2 meV)", "r²SCAN": "with the layers changing roles", "note": "r²SCAN+rVV10 counts the second band with the layers changing roles. The other methods have only the first bands."}, "lowest_free_path_found": {"search": "PET-MAD relaxed 14 paths, towards 3 reversed states. The one that was kept, by its r²SCAN+rVV10 top, began as the route across the cation planes, taken by single rows of oxygen. It has 4 high summits in PET-MAD, of which r²SCAN+rVV10 refined 1. No path began from the second, lower band with the layers changing roles, which might have led to a lower one.", "barrier_meV_per_formula_unit": {"r²SCAN+rVV10": 56.7, "r²SCAN": 60.9, "PBEsol": 55.6, "LDA": 55.4}, "PET-MAD": {"deepest_well_on_the_way_under_both_polar_states_meV_per_formula_unit": 11}, "r²SCAN+rVV10": {"barrier_eV_per_cell": 1.81, "barrier_over_the_lowest_uniform_one": 0.8, "rows_of_oxygen_at_the_top": {"under a fifth of the way": 5, "on their way": 3, "over four fifths of the way": 0}}, "top": {"r²SCAN+rVV10": {"a_b_c_A": [5.226, 4.99, 5.045], "volume_per_cation_site_A3": 32.89, "by_element": {"Nb": {"coordination": 6.5, "bond_A": 2.043, "bader_charge_e": 2.88}, "Hf": {"coordination": 6.6, "bond_A": 2.128, "bader_charge_e": 2.73}, "Ca": {"coordination": 6.8, "bond_A": 2.287, "bader_charge_e": 1.58}, "O": {"coordination": 3.3, "bond_A": 2.12, "bader_charge_e": -1.35}}, "mean_anion_shifts_from_fluorite_A": {"tetragonal_along_a": 0.351, "polar_along_c": 0.451, "antipolar_along_c": 0.453}}, "gap_eV": {"r²SCAN+rVV10": 3.61, "HSE06": 4.72}}}, "changes": {"from": "HfO2, stress-free", "the barrier to uniform reversal by the tetragonal structure, in meV per formula unit": {"r²SCAN+rVV10": -14.7, "r²SCAN": -16.2, "PBEsol": -13.3, "LDA": -12.1, "HSE06": -16.8, "methods_agree_on_the_sign": "yes"}, "the barrier to uniform reversal with the layers changing roles, in meV per formula unit": {"r²SCAN+rVV10": -9.7, "r²SCAN": -9.9, "PBEsol": -9.8, "LDA": -7.8, "HSE06": -10.1, "methods_agree_on_the_sign": "yes"}, "the barrier to uniform reversal across the cation planes, in meV per formula unit": {"r²SCAN+rVV10": -8.8, "r²SCAN": -10.3, "PBEsol": -11.4, "LDA": -9.3, "HSE06": -12.5, "methods_agree_on_the_sign": "yes"}, "the barrier on the lowest free path found, in meV per formula unit": {"r²SCAN+rVV10": -4.2, "PBEsol": -4.4, "LDA": -4.3, "methods_agree_on_the_sign": "yes"}, "the polarisation that reverses by the tetragonal structure, in μC/cm²": {"r²SCAN+rVV10": 0.4, "r²SCAN": -0.1, "PBEsol": 0.2, "LDA": 0.2, "methods_agree_on_the_sign": "too close to tell"}, "the polarisation that reverses across the cation planes, in μC/cm²": {"r²SCAN+rVV10": -0.6, "r²SCAN": -0.2, "PBEsol": -0.2, "LDA": -0.4, "methods_agree_on_the_sign": "too close to tell"}}, "r²SCAN+rVV10_structure_at_the_top_by_the_tetragonal_structure": {"cell_A": [[10.423, 0.0, 0.0], [0.0, 10.107, 0.0], [0.0, 0.0, 10.103]], "fractional_positions": {"Nb": "0.0060 0.0005 0.0138; 0.5059 0.5089 0.5049", "Hf": "0.0030 0.0004 0.5138; 0.0018 0.2509 0.2655; 0.9886 0.2498 0.7663; 0.0079 0.5001 0.0169; 0.0056 0.5019 0.5112; 0.9946 0.7438 0.2597; 0.9977 0.7440 0.7633; 0.2488 0.0030 0.2662; 0.2456 0.9981 0.7634; 0.2587 0.2539 0.0202; 0.2472 0.2436 0.5136; 0.2428 0.4957 0.7664; 0.2571 0.7435 0.0138; 0.2500 0.7474 0.5103; 0.5076 0.0023 0.0102; 0.5069 0.0054 0.5105; 0.4976 0.2483 0.2599; 0.4860 0.2495 0.7588; 0.5035 0.4983 0.0174; 0.4911 0.7508 0.2627; 0.4921 0.7447 0.7605; 0.7483 0.9976 0.2634; 0.7400 0.0089 0.7592; 0.7516 0.2533 0.0115; 0.7557 0.2478 0.5086; 0.7506 0.4980 0.2622; 0.7420 0.5068 0.7636; 0.7482 0.7465 0.0151; 0.7591 0.7508 0.5135", "Ca": "0.2473 0.5039 0.2668", "O": "0.1559 0.1322 0.1407; 0.1030 0.1235 0.3896; 0.1431 0.1315 0.6443; 0.0910 0.1195 0.8926; 0.0976 0.3779 0.1470; 0.1434 0.3733 0.4132; 0.0804 0.3924 0.6643; 0.1537 0.3749 0.9035; 0.1335 0.6461 0.1338; 0.1001 0.6363 0.3968; 0.1513 0.6314 0.6424; 0.1013 0.6218 0.8860; 0.0842 0.8982 0.1539; 0.1558 0.8835 0.4012; 0.0919 0.8844 0.6534; 0.1610 0.8823 0.9063; 0.4051 0.1131 0.1433; 0.3543 0.1325 0.3864; 0.3943 0.1077 0.6412; 0.3463 0.1239 0.8899; 0.3650 0.3623 0.1445; 0.4149 0.3751 0.4113; 0.3284 0.3495 0.6597; 0.4040 0.3744 0.8957; 0.4014 0.6273 0.1326; 0.3678 0.6320 0.4005; 0.4044 0.6012 0.6417; 0.3501 0.6234 0.8842; 0.3379 0.8631 0.1554; 0.4036 0.8804 0.3979; 0.3389 0.8522 0.6580; 0.4119 0.8684 0.9015; 0.6549 0.1296 0.1411; 0.6062 0.1320 0.3901; 0.6427 0.1409 0.6402; 0.5973 0.1351 0.8890; 0.6051 0.3817 0.1519; 0.6567 0.3896 0.4083; 0.5764 0.3978 0.6513; 0.6544 0.3870 0.9012; 0.6478 0.6287 0.1432; 0.6039 0.6278 0.3905; 0.6479 0.6371 0.6384; 0.5998 0.6324 0.8914; 0.5930 0.8831 0.1503; 0.6556 0.8818 0.4015; 0.5897 0.8903 0.6541; 0.6652 0.8897 0.9039; 0.9096 0.1098 0.1384; 0.8542 0.1206 0.3875; 0.8937 0.1202 0.6395; 0.8469 0.1214 0.8915; 0.8483 0.3565 0.1554; 0.9015 0.3694 0.3999; 0.8320 0.3639 0.6556; 0.9022 0.3707 0.9036; 0.8935 0.6098 0.1428; 0.8530 0.6221 0.3900; 0.8979 0.6201 0.6403; 0.8499 0.6284 0.8879; 0.8409 0.8579 0.1545; 0.9054 0.8686 0.4010; 0.8423 0.8678 0.6561; 0.9192 0.8711 0.9101"}}, "run_times": ["tighter r²SCAN+rVV10 relaxations of the phases in our DFT code, 15 runs (96 atoms): 59 to 122 s each on 8 vCPUs (AMD EPYC 9755).", "one route's r²SCAN+rVV10 relaxations and elastic bands in our DFT code, with starts and steps from PET-MAD, 5 runs (96 atoms): 699 to 1,403 s each on 8 vCPUs (AMD EPYC 9755).", "a search for paths with PET-MAD, and its r²SCAN+rVV10 saddles in our DFT code, 2 runs (96 atoms): 794 to 1,114 s each on 16 vCPUs (Intel Xeon 6975P-C).", "r²SCAN+rVV10 single points in our DFT code, with a search for lower electronic states and Bader charges (96 atoms): 2,034 s on 8 vCPUs (AMD EPYC 9755).", "the phases, bands and saddle relaxed again in r²SCAN, in our DFT code, with steps from PET-MAD (96 atoms): 2,378 s on 8 vCPUs (AMD EPYC 9755).", "tighter r²SCAN relaxations of the phases in our DFT code (96 atoms): 518 s on 8 vCPUs (AMD EPYC 9755).", "r²SCAN single points in our DFT code, with a search for lower electronic states (96 atoms): 915 s on 8 vCPUs (AMD EPYC 9755).", "the phases, bands and saddle relaxed again in PBEsol, in our DFT code, with steps from PET-MAD (96 atoms): 1,643 s on 8 vCPUs (AMD EPYC 9755).", "tighter PBEsol relaxations of the phases in our DFT code (96 atoms): 260 s on 8 vCPUs (AMD EPYC 9755).", "PBEsol single points in our DFT code, with a search for lower electronic states (96 atoms): 349 s on 8 vCPUs (AMD EPYC 9755).", "the phases, bands and saddle relaxed again in LDA, in our DFT code, with steps from PET-MAD (96 atoms): 1,770 s on 8 vCPUs (AMD EPYC 9755).", "tighter LDA relaxations of the phases in our DFT code (96 atoms): 242 s on 8 vCPUs (AMD EPYC 9755).", "LDA single points in our DFT code, with a search for lower electronic states (96 atoms): 298 s on 8 vCPUs (AMD EPYC 9755).", "HSE06 single points in our DFT code, with a search for lower electronic states, 2 runs (96 atoms): 81 to 85 s each on one H100.", "r²SCAN+rVV10 single points in our DFT code, with a search for lower electronic states and Berry phases (96 atoms): 2,936 s on 8 vCPUs (AMD EPYC 9755).", "r²SCAN single points in our DFT code, with a search for lower electronic states and Berry phases (96 atoms): 2,375 s on 8 vCPUs (AMD EPYC 9755).", "PBEsol single points in our DFT code, with a search for lower electronic states and Berry phases (96 atoms): 711 s on 8 vCPUs (AMD EPYC 9755).", "LDA single points in our DFT code, with a search for lower electronic states and Berry phases (96 atoms): 593 s on 8 vCPUs (AMD EPYC 9755).", "r²SCAN+rVV10 single points in our DFT code, with a search for lower electronic states, 3 runs (96 atoms): 262 to 347 s each on 8 vCPUs (AMD EPYC 9755)."]}